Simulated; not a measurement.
{"formula": "K3Ce3US8", "space_group": "R-3m", "property": "band gap", "method": {"name": "HSE06, without phonons or spin–orbit coupling", "program": "dft", "known_error": "We have no test on such magnets, and in our tests on four magnetic dioxides of actinides HSE06 missed the measured gap by 0.3 eV on average."}, "notes": ["Spin–orbit coupling, which is left out, splits a partly filled f shell, and may change this gap markedly.", "The remaining notes are on the crystal's structure and ground state.", "r²SCAN leaves the 4f electron of trivalent Ce at the Fermi level, which can make an insulator a metal. A partly filled 4f shell has several states in r²SCAN, and a calculation can end in one that is up to 0.1 eV per atom above the lowest.", "A partly filled 5f shell has several states in r²SCAN, and a calculation can end in one that is up to 0.1 eV per atom above the lowest, with another gap and another ranking of the magnetic orders.", "The ground state's moments on uranium are the spins alone, without the orbital moments that spin–orbit coupling brings. The real moments on uranium, and their order, may be quite different, or they may vanish.", "r²SCAN puts the filled 5f levels of uranium too high and the empty ones too low, so the real gap may be much wider than r²SCAN's.", "r²SCAN+rVV10 can choose the wrong magnetic order, or give one to a crystal that really has none."], "caution": "The crystal's structure or ground state is in some doubt; see the notes after the results.", "structure": {"cell": {"a": 8.364, "c": 21.903}, "sites": [["K", "9d", 0.5, 0, 0.5], ["Ce", "9e", 0.5, 0, 0], ["U", "3a", 0, 0, 0], ["S", "6c", 0, 0, 0.2635], ["S", "18h", 0.1594, 0.8406, 0.0667]], "relaxed_in": "r²SCAN+rVV10", "starting_structure": "a calculated one from the Alexandria database"}, "values": {"band_gap_eV": 2.61, "gap_type": "direct", "valence_top_at": "Γ", "conduction_bottom_at": "Γ", "least_direct_gap_eV": 2.61, "band_gap_with_spin_orbit_eV": null}, "ground_state": {"method": "r²SCAN+rVV10", "program": "dft", "energy_above_hull_meV_per_atom": 31, "band_gap_eV": 0.31, "band_gap_with_spin_orbit_eV": 0.31, "magnetic_order": "ferromagnetic", "kind_of_order_is_decided_in_this_method": false}, "notes_on_the_results": {"notes": ["Both edges belong to the majority spin.", "HSE06 with spin–orbit coupling isn't set up here for magnets. The change that the coupling makes in r²SCAN+rVV10 would leave a gap of 2.61 eV, but what it does to this partly filled shell there needn't hold in HSE06.", "The remaining notes are on the crystal's structure and ground state.", "The magnetic order is undecided, since the lowest states are too close to rank with confidence."]}, "run_times": {"this_property": ["HSE06 single point with band energies, with its SCF unconverged, 2 runs (15 atoms, 16 k-points, bands at 6 k-points, spin-polarised): 59 s to 1.8 min each on 16 vCPUs (Intel Xeon).", "PBEsol+U single point, with its SCF unconverged, 2 runs (15 atoms, 9 k-points, spin-polarised): 1.8 to 5.6 min each on 4 vCPUs (Intel Xeon).", "PBEsol+U single point, 2 runs (15 atoms, 9 k-points, spin-polarised): 26 s to 6.2 min each on 4 vCPUs (Intel Xeon).", "PBEsol+U search for the lowest filling of the orbitals (15 atoms, 9 k-points, spin-polarised, light settings): 7.9 min on 4 vCPUs (Intel Xeon).", "HSE06 single point with band energies (15 atoms, 16 k-points, bands at 6 k-points, spin-polarised): 17 min on 16 vCPUs (Intel Xeon).", "Together these used 6.8 vCPU-hours."]}}